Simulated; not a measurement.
{"step": "TiBr4* + SiI3* → TiBr3* + SiBrI3*", "face": "TiSi(210)", "about": "Part of a network of reactions for the thermal atomic layer deposition of TiSi on itself. The slab was cut from the crystal at rev-vdW-DF2's lattice (a = 6.520, b = 3.632, c = 4.994 Å), and is 8.2 Å thick, with its lowest 56% of atoms held and Si outermost. In rev-vdW-DF2 it had the lowest surface energy of 38 endings of 9 low-index faces that aren't polar, each in its smallest cell, at chemical potentials midway between those of the film's equilibria with its two neighbouring solids. In rev-vdW-DF2's tests of this slab with Cl, CO and an adatom, a finer k-mesh than the energies' moved an energy of adsorption by up to 0.005 eV (0.3%), a wider cell (where the site was the same) by 0.006 eV (0.4%), and more held layers by 0.03 eV (1.6%), where the percentages are of those energies' mean size.", "method": "Plane-wave PAW DFT in our DFT code. rev-vdW-DF2 made the structures and vibrations, from starts that learned potentials proposed, and r²SCAN+rVV10, optB88-vdW and RPBE are single points on those structures. optB88-vdW is close kin to rev-vdW-DF2, so their agreement shows little, and RPBE has no dispersion, so it binds large fragments too weakly. A star marks what is adsorbed. Each fragment is alone in its cell on a clean face, where a film that grows is crowded and rough. Energies are electronic, with no zero-point energy unless they say so. The slab is Ti64Si64, with its lowest 72 atoms held, in a cell of 1.95 nm² by 25 Å, with a dipole correction. Its k-mesh is 2×2 shifted for structures and 2×2 shifted for energies, which are extrapolated from a Gaussian smearing of 0.2 eV. Each energy had a search for lower electronic states. rev-vdW-DF2's also tested for a magnet, and the other methods have spin only where it found one. Wavenumbers are with the slab held still, so by the reduced mass the stretch of a bond to one of its atoms is too low, by up to about half where that atom is much the lighter. Reactants and products are each at their lowest found, and apart, from runs that aren't among those timed here. For a metal complex that any cycle doses, a whole silane, H2, O2, O3 and N2O, that is only among the forms in which it lands from the gas. Atoms count as bonded within 1.22 times the sum of their covalent radii plus 0.1 Å, and hollows of different stacking aren't told apart.", "search": "The learned potential PET-MAD began 36 scans and 80 guesses with the bonds half made, and refined the lowest, which it also tried at 24 other places. Another learned potential climbed from 32 copies of the lowest tops. DFT tried 2 of the lowest paths, and a lower one may exist. Moves between sites and conformers are taken to be faster than the step. One calculator jumped between all these structures, which is the likely cause of any warning on its trajectory's energy.", "known_errors": ["Against 15 barriers of small molecules on Ru, Rh, Ir and NiAl, derived from measurements (three are those of functionals that match molecular beams, one of them RPBE), the mean absolute error was 0.41 eV (46% of the mean size) in rev-vdW-DF2, 0.50 (55%) in r²SCAN+rVV10, 0.35 (39%) in optB88-vdW and 0.16 (18%) in RPBE. On average rev-vdW-DF2 put the 7 from the gas 0.56 eV (77%) too low, the 5 splittings on the surface 0.29 eV (31%) too low and the 3 recombinations 0.28 eV (22%) too high. In rev-vdW-DF2, 29 differences between them of over 0.2 eV (0.87 on average) were 58% off, and 86% had the right sign. So rev-vdW-DF2 missed our pass mark (0.2 eV and 25%, with differences under 50% off and 85% right in sign). RPBE met it. Trends between faces are barely tested. No measured case had a halogen, a precursor or a large ligand, or was on Mo or a silicide.", "In all 26 whole reactions that were checked against tabulated enthalpies (of metal halides, carbonyls and RuO₄), all four methods put the way from the gaseous precursor to the film too far uphill, by a mean 1.6 to 1.9 eV a molecule (47% to 57% of the mean size). Their spread doesn't show this error, and how it's shared among the steps is unknown.", "A random 162 steps were searched again on PET-MAD alone, about three times as hard and from another seed. In rev-vdW-DF2 its top was over 0.1 eV lower (about 14% of a typical barrier) in 24, and that much higher in 11. Only 10 of the lower ones were converged saddles that lead to the products, and those were at most 0.5 eV lower.", "As a test of the program alone, VASP made r²SCAN+rVV10 single points on the same structures for 1099 steps of smaller fragments without spin. Its barriers differed from our DFT code's by a mean 0.004 eV (0.6% of their mean size), and by at most 0.03."], "outcome": "The top is a saddle that was converged on DFT's forces, with a negative curvature along its mode. DFT relaxations from its two sides gave the structures before and after it. Those could stop at 0.05 eV/Å, so either may be a shelf and no true minimum.", "top_above_the_reactants_eV": {"rev-vdW-DF2": 1.15, "r²SCAN+rVV10": 1.0, "optB88-vdW": 1.12, "RPBE": 0.88, "range": "0.27 eV, 26% of their mean size (0.15 eV without RPBE)"}, "reaction_energy_eV": {"rev-vdW-DF2": 0.43, "r²SCAN+rVV10": 0.3, "optB88-vdW": 0.42, "RPBE": -0.01, "range": "0.44 eV, 152% of their mean size (0.13 eV without RPBE)", "signs": "too near zero to tell"}, "rates": {"about": "By transition-state theory, at kT/h over the highest in free energy of the top and the two sides, with no tunnelling, diffusion or count of equivalent paths. Where two fragments meet, a constant is per site, and is to be multiplied by both coverages. The adsorbate's atoms vibrate harmonically on a rigid slab, with imaginary modes and those under 50 cm⁻¹ raised to that, which understates the entropy of what is loosely bound.", "°C": [200, 300, 400], "forward": {"rev-vdW-DF2_zero_point_change_to_the_top_eV": 0.0, "rev-vdW-DF2_prefactor_over_the_top_at_300_°C_per_s": "2.9e+12", "log10_rate_constant_per_s": {"rev-vdW-DF2": [0.2, 2.4, 3.9], "r²SCAN+rVV10": [1.8, 3.7, 5.0], "optB88-vdW": [0.5, 2.6, 4.0], "RPBE": [3.1, 4.7, 5.8], "range": [2.9, 2.3, 1.9], "range_without_RPBE": [1.6, 1.3, 1.1]}}, "backward": {"rev-vdW-DF2_zero_point_change_to_the_top_eV": 0.0, "rev-vdW-DF2_prefactor_over_the_top_at_300_°C_per_s": "1.0e+12", "log10_rate_constant_per_s": {"rev-vdW-DF2": [4.4, 5.8, 6.7], "r²SCAN+rVV10": [4.6, 5.9, 6.8], "optB88-vdW": [4.5, 5.8, 6.7], "RPBE": [2.5, 4.2, 5.4], "range": [2.1, 1.7, 1.4], "range_without_RPBE": [0.2, 0.1, 0.1]}}}, "in_rev-vdW-DF2": {"apart": {"TiBr4*": "Ti to 2 Si and 3 Ti; Br to 1 Ti (×4)", "SiI3*": "I to 1 Ti (×3); Si to 1 Si", "TiBr3*": "Ti to 2 Si and 3 Ti; Br to 1 Ti (×3)", "SiBrI3*": "Si to 1 Si; I to 1 Ti (×3)"}, "along_the_path": {"before": {"eV_against_the_top_on_the_structures_mesh": -0.2, "parting_Ti1–Br2_Å": 2.58, "forming_Br2–Si7_Å": 3.79, "bonded": "Ti to 2 Si and 1 Ti; Br to 1 Ti (×4); Si to 1 Si; I to 1 Ti; I to 2 Ti"}, "top": {"eV_against_the_top_on_the_structures_mesh": 0.0, "parting_Ti1–Br2_Å": 3.69, "forming_Br2–Si7_Å": 3.13, "bonded": "Ti to 2 Si and 1 Ti; Br to 1 Ti (×4); Si to 1 Si; I to 1 Ti (×2)"}, "after": {"eV_against_the_top_on_the_structures_mesh": -0.28, "parting_Ti1–Br2_Å": 4.79, "forming_Br2–Si7_Å": 2.51, "bonded": "Ti to 2 Si and 2 Ti; Br to 1 Ti (×4); Si to 1 Si; I to 1 Ti (×2)"}}, "at_the_top": {"bonds_to_the_slab_Å": {"Ti1–Si(s)": [2.44, 2.71], "Ti1–Ti(s)": [3.03], "Br2–Ti(s)": [2.59], "Br3–Ti(s)": [2.67], "Br4–Ti(s)": [2.64], "Br5–Ti(s)": [2.76], "Si7–Si(s)": [2.48], "I8–Ti(s)": [2.8], "I9–Ti(s)": [3.04]}, "own_bonds_Å": {"Ti1–Br3": 2.53, "Ti1–Br4": 2.52, "Ti1–Br5": 2.56, "I6–Si7": 2.54, "Si7–I8": 2.67, "Si7–I9": 2.62}, "bader_charge_e": -1.34, "bader_charges_e": {"Ti1": 1.36, "Br2": -0.56, "Br3": -0.59, "Br4": -0.57, "Br5": -0.58, "I6": -0.38, "Si7": 0.76, "I8": -0.4, "I9": -0.38}, "work_function_eV": {"clean": 4.58, "with_it": 4.86}, "d_band_centre_of_the_bonded_atoms_when_clean_eV": 1.02, "largest_move_of_a_slab_atom_Å": 0.31, "wavenumbers_cm-1": "45i 17 29 33 39 43 49 55 61 63 70 72 78 82 90 91 96 114 115 140 142 213 218 230 266 279 334", "structure_Å": "Ti1 0.00 0.00 1.65; Br2 -3.67 0.21 1.98; Br3 -0.45 2.37 2.38; Br4 2.40 -0.26 2.39; Br5 -1.05 -2.20 2.43; I6 -4.79 -2.16 4.81; Si7 -5.79 -2.05 2.48; I8 -7.38 -4.19 2.48; I9 -7.69 -0.26 2.30; Si(s) 0.67 0.98 -0.79; Ti(s) -1.79 0.14 -0.79; Si(s) 0.50 -1.37 -0.30; Ti(s) -4.89 0.49 -0.29; Ti(s) -0.64 3.04 -0.20; Ti(s) 2.87 -0.35 -0.21; Ti(s) -1.38 -2.99 -0.19; Si(s) -5.72 -2.09 0.00; Ti(s) -7.48 -3.93 -0.30; Ti(s) -7.83 -0.69 -0.70"}}, "notes": ["Whatever has over nine atoms other than H, or touched its own image, is in a wider cell than the rest. Each energy is taken against its own cell's clean slab."], "run_times": ["a search for a fragment's poses with the learned potential PET-MAD (133 atoms): 1,362 s on 16 vCPUs (AMD EPYC).", "a search for a step's saddles with the learned potential PET-MAD (137 atoms): 6,502 s on 16 vCPUs (AMD EPYC).", "rev-vdW-DF2 search for a saddle and its ends in our DFT code, with the learned potential PET-MAD choosing the steps (137 atoms): 1,186 s on 16 vCPUs (AMD EPYC).", "rev-vdW-DF2 relaxation of a slab in our DFT code (128 atoms): 98 s on 16 vCPUs (AMD EPYC).", "rev-vdW-DF2 single point on a slab in our DFT code, with a search for lower electronic states, 3 runs (128 to 137 atoms): 214 to 350 s each on 16 vCPUs (AMD EPYC, Intel Xeon).", "r²SCAN+rVV10 single point on a slab in our DFT code, with a search for lower electronic states, 2 runs (128 to 137 atoms): 248 to 367 s each on 16 vCPUs (Intel Xeon).", "optB88-vdW single point on a slab in our DFT code, with a search for lower electronic states, 2 runs (128 to 137 atoms): 58 to 121 s each on 16 vCPUs (AMD EPYC, Intel Xeon).", "RPBE single point on a slab in our DFT code, with a search for lower electronic states, 2 runs (128 to 137 atoms): 49 to 73 s each on 16 vCPUs (AMD EPYC, Intel Xeon).", "searches for saddles and their ends with a learned potential, and not DFT (137 atoms): 15 s on one shared H100.", "rev-vdW-DF2 force constants of an adsorbate by finite differences in our DFT code, 2 runs (137 atoms): 852 to 3,162 s each on 16 vCPUs (AMD EPYC, Intel Xeon)."]}